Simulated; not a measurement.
{"formula": "C10H12O4", "space_group": "P-1", "property": "relaxed structure and formation energy", "method": {"name": "r²SCAN+rVV10", "program": "dft", "known_error": "On molecular and organic crystals with hydrogen in our tests, none with a Hubbard U, it put 14 formation energies 0.1 eV per atom below their measured enthalpies, and made volumes 5% too small, on average. Its competing phases and elements may have used any of our builds. Put on one zero, their energies agreed within 0.13 meV per atom in nine of ten, but about one magnetic run in fifty ended in another state."}, "notes": ["The hull is built from a list of measured and predicted phases of these elements, in the same method. Most of those were relaxed by a learned potential and then loosely by DFT, which in a few left the potential's cell as it was.", "The formation energy leaves out zero-point energy, which matters with so much hydrogen.", "The cohesive energy is relative to free atoms, and not to free molecules.", "An organic compound can lie far above the hull and still keep, since its bonds change only over high barriers.", "The groups are judged by their atoms' distances, and leave out bonds to metals.", "A label such as C1 counts that element's sites, in the structure's order.", "The formation energy is relative to graphite, H₂ molecules and O₂ molecules."], "caution": "Some of these results are doubtful; see the notes after them.", "structure": {"cell": {"a": 5.848, "b": 7.281, "c": 11.222, "alpha": 93.4, "beta": 91.65, "gamma": 105.1}, "sites": [["C", "2i", -0.0096, 0.1903, 0.4379], ["C", "2i", 0.0518, 0.757, 0.9811], ["C", "2i", 0.081, 0.7447, 0.4468], ["C", "2i", 0.1466, 0.7009, 0.8696], ["C", "2i", 0.2168, 0.2508, 0.4059], ["C", "2i", 0.2901, 0.2858, 0.9071], ["C", "2i", 0.3038, 0.1961, 0.2955], ["C", "2i", 0.3733, 0.7789, 0.8426], ["C", "2i", 0.4012, 0.7492, 0.3246], ["C", "2i", 0.4687, 0.7282, 0.7335], ["H", "2i", 0.0285, 0.5938, 0.809], ["H", "2i", 0.1452, 0.9052, 0.6208], ["H", "2i", 0.1956, 0.3103, 0.827], ["H", "2i", 0.1839, 0.092, 0.2333], ["H", "2i", 0.2914, 0.1363, 0.9064], ["H", "2i", 0.3427, 0.3491, 0.4685], ["H", "2i", 0.3309, 0.813, 0.2512], ["H", "2i", 0.348, 0.5945, 0.3085], ["H", "2i", 0.3507, 0.6225, 0.6715], ["H", "2i", 0.4702, 0.3775, 0.9144], ["H", "2i", 0.4067, 0.201, 0.6659], ["H", "2i", 0.4892, 0.8853, 0.9048], ["O", "2i", 0.0529, 0.3519, 0.6321], ["O", "2i", 0.1616, 0.8726, 0.0593], ["O", "2i", 0.178, 0.3358, 0.0123], ["O", "2i", 0.3162, 0.8047, 0.4365]], "relaxed_in": "r²SCAN+rVV10", "before_relaxation": {"source": "a measured one from the Crystallography Open Database", "space_group": "P-1", "cell": {"a": 5.976, "b": 7.55, "c": 11.552, "alpha": 96.3, "beta": 90.03, "gamma": 105.77}, "sites": [["C", "2i", 0.0048, 0.1949, 0.4335], ["C", "2i", 0.0527, 0.7574, 0.9832], ["C", "2i", 0.0701, 0.7454, 0.4517], ["C", "2i", 0.146, 0.702, 0.872], ["C", "2i", 0.2248, 0.2525, 0.4027], ["C", "2i", 0.283, 0.2824, 0.9044], ["C", "2i", 0.3163, 0.2028, 0.2926], ["C", "2i", 0.3659, 0.7751, 0.8445], ["C", "2i", 0.3915, 0.7548, 0.3319], ["C", "2i", 0.4635, 0.7269, 0.7358], ["H", "2i", 0.0501, 0.6215, 0.8215], ["H", "2i", 0.1093, 0.8858, 0.6186], ["H", "2i", 0.2075, 0.2993, 0.8373], ["H", "2i", 0.2129, 0.117, 0.2404], ["H", "2i", 0.2808, 0.1483, 0.9], ["H", "2i", 0.3271, 0.3317, 0.4554], ["H", "2i", 0.335, 0.8111, 0.2734], ["H", "2i", 0.35, 0.6245, 0.317], ["H", "2i", 0.3653, 0.6455, 0.6862], ["H", "2i", 0.4381, 0.3618, 0.911], ["H", "2i", 0.4473, 0.1933, 0.6582], ["H", "2i", 0.4636, 0.8614, 0.8969], ["O", "2i", 0.0573, 0.3437, 0.627], ["O", "2i", 0.1609, 0.8691, 0.0596], ["O", "2i", 0.1726, 0.3324, 0.0094], ["O", "2i", 0.3004, 0.8031, 0.4432]]}}, "values": {"formation_energy_eV_per_atom": -0.314, "energy_above_hull_meV_per_atom": 228, "cohesive_energy_eV_per_atom": 4.8, "band_gap_eV": 1.87, "gap_is_direct": true, "least_direct_gap_eV": 1.87, "density_g_per_cm3": 1.42, "volume_Å3_per_atom": 8.85, "magnetic_order": "none", "covalent_groups_of_non_metals_per_formula_unit": {"C10H12O4": 1}, "dimensions_of_bonding": 0, "is_polar": false, "nearest_neighbours_Å": {"C–H": 1.08, "C–O": 1.22}, "neighbours": {"C1, C4, C5, C7, C8 and C10": "1 H at 1.08 to 1.09 Å and 2 C at 1.35 to 1.46 Å (C–C–C 121 to 125°)", "C2 and C3": "2 O at 1.22 to 1.34 Å and 1 C at 1.46 Å", "C6 and C9": "3 H at 1.09 Å and 1 O at 1.44 Å", "H1, H2, H3, H4, H5, H6, H7, H8, H9, H10, H11 and H12": "1 C at 1.08 to 1.09 Å", "O1 and O2": "1 C at 1.22 Å", "O3 and O4": "2 C at 1.34 to 1.44 Å (115° apart)"}, "lowest_mixture_of_other_formulas": [{"formula": "H2O", "space_group": "R-3", "share_of_atoms": 0.462, "formation_energy_eV_per_atom": -1.067, "structure_is_from": "the Materials Project"}, {"formula": "C", "share_of_atoms": 0.346}, {"formula": "CH4", "space_group": "I-43m", "share_of_atoms": 0.192, "formation_energy_eV_per_atom": -0.258, "structure_is_from": "the Materials Project"}], "energy_above_that_mixture_meV_per_atom": 228}, "measured": ["Measured at 213 K: a = 5.976 Å, b = 7.550 Å, c = 11.552 Å, α = 96.30°, β = 90.03° and γ = 105.77° (Journal of the American Chemical Society, 2003; COD 4113696). The relaxed volume is 7.7% smaller. In the measured cell, the relaxed fractional coordinates put every atom but H within 0.13 Å of its measured place, and every H within 0.28 Å. A measured place of H is often rough, above all where it was found with X-rays, which hardly see H and put it too near the atom that it is bonded to."], "notes_on_the_results": {"notes": ["DFT reaches this structure both by itself and after a learned potential has taken the relaxation's first steps. No distortion of lower symmetry was looked for, except any that an order of spins or orbitals brings, so the crystal may be unstable against one.", "Its volume ends 8% smaller than in the measured structure from which it began. The calculation leaves out thermal and zero-point expansion.", "The strongest bonds, judged by their lengths, form separate C₁₀H₁₂O₄ groups, and the shortest contact between those is H–O at 2.27 Å. Between atoms other than H it is C–C at 3.20 Å.", "Another structure of this formula, in space group P2_1/c, made of separate C₅H₆O₂ molecules, lies 18 meV per atom below the crystal. That structure has a formation energy of −0.333 eV per atom and 8.4 Å³ per atom, and is listed with 104 atoms in its primitive cell. On its own mesh of k-points, that structure's gap is 3.1 eV in r²SCAN+rVV10.", "No moments survive from a start with parallel spins.", "The band gap is direct, at the zone-boundary point k = (0.5, −0.5, 0). Here k is in the reciprocal axes of the conventional cell.", "In our tests on crystals of molecules, so narrow a gap in r²SCAN+rVV10 was typically 25 to 40% narrower than HSE06's, which may itself be too narrow."]}, "run_times": {"relaxation_and_ground_state": ["The learned potential PET-MAD, first guess at the structure, which DFT may not use (52 atoms): 38 s on 4 vCPUs (AMD EPYC).", "r²SCAN+rVV10 single point, 2 runs (52 atoms, 24 k-points, spin-polarised): 12 to 22 s each on 16 vCPUs.", "r²SCAN+rVV10 relaxation, 5 runs (52 atoms): from 9 s (24 k-points, 2 steps) to 28 s (24 k-points, 14 steps) on 16 vCPUs, summing to 86 s.", "r²SCAN+rVV10 single point with band energies, 2 runs (52 atoms, 24 k-points): 8 s (bands at 7 k-points) and 31 s (bands at 111 k-points) on 16 vCPUs.", "Together these used 45 vCPU-minutes."]}}